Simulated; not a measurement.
{"formula": "CuNiMnSe4", "space_group": "Imma", "property": "Bader charges", "method": {"name": "r²SCAN, with Bader's analysis of the density", "program": "our DFT code", "known_error": "In our tests on over 100 crystals, our DFT code's and VASP's mean charges of an element differed by 0.01 e in the median, and by about 0.3 e at most, in perchlorates, where our DFT code's match a calculation with all the electrons."}, "notes": ["Sites are numbered by element in the order of the structure's list, and are given only where an element's atoms differ by 0.05 e or more.", "A Bader charge is not an oxidation state: in a salt it's usually smaller, and in an alloy it also counts how the atoms share the space.", "Our own script averages the atoms' charges, and gives any maximum of the density on a bond between two like atoms of a non-metal or metalloid to those atoms.", "Electrons between the atoms, as in an electride, count as an atom's unless the density has a maximum there.", "The remaining notes are on the crystal's structure and ground state.", "Without a U, r²SCAN can turn an insulating sulfide or selenide with moments into a metal, as r²SCAN did GaV₄S₈ in our tests, though most such metals had no gap in HSE06 either.", "r²SCAN can give a metal moments that are too large, or that the real one lacks, and can choose the wrong order."], "values": {"mean_charges_e": {"Cu": 0.47, "Ni": 0.62, "Mn": 1.17, "Se": -0.56}, "charges_of_unlike_sites_e": {"Se1": -0.6, "Se2": -0.53}, "mean_basin_volumes_Å3": {"Cu": 14.8, "Ni": 10.8, "Mn": 10.5, "Se": 24.7}}, "structure": {"cell": {"a": 7.226, "b": 7.263, "c": 10.299}, "sites": [["Cu", "4e", 0, 0.25, 0.6226], ["Ni", "4a", 0, 0, 0], ["Mn", "4c", 0.25, 0.25, 0.25], ["Se", "8h", 0, 0.0114, 0.2385], ["Se", "8i", 0.2287, 0.25, 0.006]], "relaxed_in": "r²SCAN", "starting_structure": "a calculated one from the Alexandria database"}, "ground_state": {"method": "r²SCAN", "program": "our DFT code", "energy_above_hull_meV_per_atom": 18, "magnetic_order": "ferromagnetic"}, "run_times": {"this_property": ["Our DFT code, r²SCAN single point with Bader charges (14 atoms, 7×7×7 k-mesh, spin-polarised): 71 s on 16 vCPUs (AMD EPYC)."]}}